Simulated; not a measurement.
{"subject": "A step of wet etching: the Si–O bond of Si(OH)–O at a corner of the cage Si₄O₆, whose other corners bear H, attacked in water by HF with H₃O⁺, with 3 further water molecules", "context": "The cluster is a free molecule that stands for one site of SiO₂, with no lattice to hold it. The etchant is met in acidified HF. Clusters and etchants are crossed systematically, so this needn't be a workable etch, and one step's rate isn't a film's etch rate.", "cluster_smiles": "O[Si:1]12O[SiH]3O[SiH](O[SiH](O3)[O:2]1)O2", "etchant_smiles": "[FH:3].[OH3+]", "numbered_atoms": "1 is the centre, 2 leaves it, and 3 or an atom like it attacks. Protons on N, O, S and halogens are free to move, so the names are of the starting forms.", "total_charge": 1, "method": {"search": "A learned potential (OrbMol-v2), with a correction for the solvent that we fitted to DFT, searched at random for the complexes, intermediates and saddles, with protons passing directly or by way of the other molecules. It kept only paths on which the named etchant breaks the named bond, though a water may bind the centre too, and which leave the cluster's other bonds whole. So an attack by another of the molecules, on another bond or on a capping group may be faster. Most of that search ran on a quicker network that we taught to copy the potential, which then refined the lowest. All structures are closed shells, so no path by way of radicals, or of the solid's own electrons and holes, was searched.", "structures_and_vibrations": "B3LYP-D4 in PySCF, in a C-PCM continuum of water with SMD's radii (but at least 2 Å for metals), then converged the lowest candidates, followed each saddle downhill to both its ends by relaxations in short steps, and gave the vibrations, by differences of its forces. Its basis is def2-SVP on H to F, and def2-TZVP on heavier atoms without the main groups' f functions, with diffuse functions on N, chalcogens and halogens. Every structure, vibration and energy here is from DFT or beyond. ", "energies": "Final energies are single points by PySCF, in the def2-TZVPD basis with density fitting, in SMD's continuum of water at 25 °C, with SMD18's radii for Br and I and at least 2 Å for each metal. Elements past Kr have def2's scalar-relativistic core potentials, and there is no other relativity, no spin–orbit coupling and no counterpoise correction. The second continuum is C-PCM, with 1.2 times the van der Waals radii (1.32 Å for H, and at least 2.4 Å for metals) and no surface tensions. The values in a vacuum are on the same structures. There most ions with two or more negative charges don't bind their last electrons, which only the basis holds in. CCSD(T) is a composite estimate of its basis limit in a vacuum, with ωB97M-V's solvation energy added: Hartree–Fock in quadruple zeta, MP2's correlation extrapolated from triple and quadruple zeta (both by PySCF), and Psi4's DLPNO-CCSD(T) less its local MP2 in triple zeta, with its normal cut-offs, but for a tight one on pairs and looser ones on triples. The bases are jun-cc-pV(n+d)Z for H, B to F and Al to Cl, cc-pwCVnZ for the d block, and aug-cc-pwCVnZ less its highest diffuse shell for the heavier p block, with core potentials from Cu on. The d block's outer cores and the heavier p block's d shells are correlated, and other cores are frozen. On 14 small reactions of ours, the local approximation was 0.014 eV (0.6% of their mean size) from canonical CCSD(T) on average, and at most 0.04 eV (3%), and bound every complex a little too weakly.", "charges_and_bond_orders": "Charges, Wiberg's bond orders (both in intrinsic atomic orbitals) and frontier levels are ωB97M-V's in SMD. Atoms are numbered by their lines in that point's own structure, and angles are in degrees.", "free_energies": "A free energy adds to each method's energy the zero-point and thermal terms of a rigid rotor and harmonic oscillator, with Grimme's free-rotor entropy for soft modes, at 1 mol/L. Each state is the lowest arrangement that was found for it, with no symmetry number or entropy of conformers, so values are for one bond. Changes of conformer and of hydrogen bonds, the moves of protons away from an intermediate's centre or within the reactants' and products' complexes, and a metal's uptake of water are all taken to be fast.", "barriers_and_rates": "The barrier is the largest rise in free energy along the path, from the separate reactants, their complex, or any intermediate that is reached before that rise's top. B3LYP-D4, with estimated thermal terms, judges which minima off the path are so reached. But where such a minimum seemed deep enough to raise the barrier, and its way in lay within about 30 kJ/mol of that top, ωB97M-V at 25 °C settles it for all methods. Every method's barrier is along the path that is lowest by ωB97M-V, which needn't be its own lowest. Rates are Eyring's, with no tunnelling or recrossing. The continuum is that of pure water at 25 °C at every temperature, which is a rough stand-in for a hot or concentrated bath, and its own entropy is counted in the energy. Bringing molecules together costs a gas's entropy here, so a barrier from the separate reactants probably grows too fast with temperature, by roughly 15 kJ/mol in 100 K, and these rates give no reliable activation energy."}, "known_errors": "These calculations missed their check against measurements, in every method. On 31 measured rates of molecules in water, ωB97M-V's barriers are 13 kJ/mol (17%) off on average, which is over a hundredfold in rate. It orders 49 of 53 clearly different pairs of molecules' rates rightly, but its differences are about as far off as the measured ones are large. Against 19 etch rates of Si, Ge and their compounds, each taken as one site's barrier, it's 27 kJ/mol (30%) off, and orders only 16 of 21 clear pairs rightly, so it doesn't predict selectivities. Its 22 activation energies are 30 kJ/mol (51%) too low on average. No molecule tested an oxidation, fluoride's attack on Si, or any bond of Si or Ge but Si–O, and nothing tested HfO₂, ZrO₂, a low-k film or any III–V compound but AlN. For Si–O bonds, ωB97M-V's barriers are 13 kJ/mol (19%) too high on average for four methylsiloxanes with H₃O⁺ and OH⁻, but 30 (30%) too low against six etch rates of silica. In our own tests, three new searches in place of the one, with an earlier and less thorough way of following them up, moved 102 barriers by 4 kJ/mol (6%) on average, 13 of them by over 10, and by at most 26. Converging and vibrating the structures again in a triple-zeta basis on every atom moved 21 smaller cases' barriers by 1.2 kJ/mol (1.4%) on average, and by at most 4. The forces leave out the grid's response. Adding it, on a finer grid, moved 34 structures' free energies by 0.3 kJ/mol on average (0.4% of a typical barrier), and by at most 3.", "separate_reactants": {"about": "The zero of every level is the cluster alone at 1 mol/L, and the etchant together with its waters at 1 mol/L, each in the continuum. That leaves out the coming together of HF and H₃O⁺ from a dilute bath, whose free energy is +21 kJ/mol by ωB97M-V at 1 mol/L, from three waters round each.", "cluster": {"centre": "Si2", "centre's_charge": 1.95, "centre's_neighbours": [{"atoms": "Si2–O10", "group": "O(Si), which leaves", "length_ang": 1.654, "bond_order": 0.69, "charge": -1.02, "hydrogen_bonds_accepted": 0}, {"atoms": "Si2–O1", "group": "OH", "length_ang": 1.6, "bond_order": 0.84, "charge": -0.88, "hydrogen_bonds_accepted": 0, "angle_from_the_leaving_atom": 115}, {"atoms": "Si2–O3", "group": "O(Si)", "length_ang": 1.649, "bond_order": 0.7, "charge": -1.01, "hydrogen_bonds_accepted": 0, "angle_from_the_leaving_atom": 105}, {"atoms": "Si2–O11", "group": "O(Si)", "length_ang": 1.654, "bond_order": 0.69, "charge": -1.02, "hydrogen_bonds_accepted": 0, "angle_from_the_leaving_atom": 105}], "highest_filled_eV": -12.014, "lowest_empty_eV": 0.717}, "etchant_with_its_waters": {"molecules": "HF + H₃O⁺ + 3 H₂O", "highest_filled_eV": -12.274, "imaginary_modes_counted_as_real_per_cm": ["30i"]}}, "mechanism": "associative: the centre takes a new group, and the bond breaks afterwards", "lowest_path_found": [{"point": "the reactants' complex", "molecules": "Si₄H₄O₇ + F⁻ + 2 H₃O⁺ + 2 H₂O", "free_energy_at_25_C_kJ_per_mol": {"ωB97M-V": 35.6, "PBE0-D3(BJ)": 29.6, "r²SCAN-D4": 30.8, "LC-ωPBE-D3(BJ)": 35.2}, "energy_without_thermal_terms_by_ωB97M-V_kJ_per_mol": -37.2, "centre": "Si2", "centre's_charge": 1.93, "centre's_neighbours": [{"atoms": "Si2–O10", "group": "O(Si), which leaves", "length_ang": 1.644, "bond_order": 0.71, "charge": -1.01, "hydrogen_bonds_accepted": 0}, {"atoms": "Si2–O1", "group": "OH", "length_ang": 1.587, "bond_order": 0.89, "charge": -0.9, "hydrogen_bonds_accepted": 0, "angle_from_the_leaving_atom": 113}, {"atoms": "Si2–O3", "group": "O(Si)", "length_ang": 1.664, "bond_order": 0.67, "charge": -1.0, "hydrogen_bonds_accepted": 1, "angle_from_the_leaving_atom": 105}, {"atoms": "Si2–O11", "group": "O(Si)", "length_ang": 1.671, "bond_order": 0.66, "charge": -1.0, "hydrogen_bonds_accepted": 1, "angle_from_the_leaving_atom": 105}]}, {"point": "saddle 1", "what": "Between the two ends of its descents, Si2–F12 forms and H27 moves from O13 to O15.", "unstable_mode_per_cm": "160i", "that_mode_mostly_changes": ["Si2–F12"], "free_energy_at_25_C_kJ_per_mol": {"ωB97M-V": 48.6, "PBE0-D3(BJ)": 50.0, "r²SCAN-D4": 44.4, "LC-ωPBE-D3(BJ)": 50.4, "ωB97M-V in C-PCM": 64.0}, "energy_without_thermal_terms_by_ωB97M-V_kJ_per_mol": -18.9, "centre": "Si2", "centre's_charge": 1.9, "centre's_neighbours": [{"atoms": "Si2–O10", "group": "O(Si), which leaves", "length_ang": 1.667, "bond_order": 0.66, "charge": -1.01, "hydrogen_bonds_accepted": 0}, {"atoms": "Si2–O1", "group": "OH", "length_ang": 1.622, "bond_order": 0.81, "charge": -0.88, "hydrogen_bonds_accepted": 0, "angle_from_the_leaving_atom": 123}, {"atoms": "Si2–O3", "group": "O(Si)", "length_ang": 1.668, "bond_order": 0.67, "charge": -1.01, "hydrogen_bonds_accepted": 0, "angle_from_the_leaving_atom": 107}, {"atoms": "Si2–O11", "group": "O(Si)", "length_ang": 1.701, "bond_order": 0.62, "charge": -1.02, "hydrogen_bonds_accepted": 0, "angle_from_the_leaving_atom": 99}, {"atoms": "Si2–F12", "group": "F", "length_ang": 2.205, "bond_order": 0.2, "charge": -0.58, "hydrogen_bonds_accepted": 2, "angle_from_the_leaving_atom": 82}], "other_changing_bonds": [{"atoms": "O13–H27", "length_ang": 1.301, "bond_order": 0.34}, {"atoms": "O15–H27", "length_ang": 1.131, "bond_order": 0.5}]}, {"point": "intermediate 1", "what": "an adduct", "molecules": "Si₄H₄O₇F⁻ + 2 H₃O⁺ + 2 H₂O", "free_energy_at_25_C_kJ_per_mol": {"ωB97M-V": 38.9, "PBE0-D3(BJ)": 42.4, "r²SCAN-D4": 38.1, "LC-ωPBE-D3(BJ)": 45.2, "ωB97M-V in C-PCM": 61.6}, "energy_without_thermal_terms_by_ωB97M-V_kJ_per_mol": -45.1, "centre": "Si2", "centre's_charge": 1.91, "centre's_neighbours": [{"atoms": "Si2–O10", "group": "O(Si), which leaves", "length_ang": 1.689, "bond_order": 0.65, "charge": -1.01, "hydrogen_bonds_accepted": 0}, {"atoms": "Si2–O1", "group": "OH", "length_ang": 1.687, "bond_order": 0.69, "charge": -0.83, "hydrogen_bonds_accepted": 1, "angle_from_the_leaving_atom": 129}, {"atoms": "Si2–O3", "group": "O(Si)", "length_ang": 1.774, "bond_order": 0.55, "charge": -1.04, "hydrogen_bonds_accepted": 0, "angle_from_the_leaving_atom": 93}, {"atoms": "Si2–O11", "group": "O(Si)", "length_ang": 1.724, "bond_order": 0.59, "charge": -0.99, "hydrogen_bonds_accepted": 1, "angle_from_the_leaving_atom": 108}, {"atoms": "Si2–F12", "group": "F", "length_ang": 1.711, "bond_order": 0.49, "charge": -0.61, "hydrogen_bonds_accepted": 1, "angle_from_the_leaving_atom": 90}]}, {"point": "saddle 2", "what": "Between the two ends of its descents, Si2–O10 breaks and H23 moves from O13 to O10.", "unstable_mode_per_cm": "432i", "that_mode_mostly_changes": ["O10–H23", "O13–H23"], "free_energy_at_25_C_kJ_per_mol": {"ωB97M-V": 42.1, "PBE0-D3(BJ)": 41.9, "r²SCAN-D4": 36.3, "LC-ωPBE-D3(BJ)": 44.4, "ωB97M-V in C-PCM": 55.8}, "energy_without_thermal_terms_by_ωB97M-V_kJ_per_mol": -25.3, "centre": "Si2", "centre's_charge": 1.93, "centre's_neighbours": [{"atoms": "Si2–O10", "group": "O(Si), which leaves", "length_ang": 2.094, "bond_order": 0.32, "charge": -0.96, "hydrogen_bonds_accepted": 1}, {"atoms": "Si2–O1", "group": "OH", "length_ang": 1.66, "bond_order": 0.72, "charge": -0.83, "hydrogen_bonds_accepted": 1, "angle_from_the_leaving_atom": 84}, {"atoms": "Si2–O3", "group": "O(Si)", "length_ang": 1.677, "bond_order": 0.65, "charge": -1.0, "hydrogen_bonds_accepted": 1, "angle_from_the_leaving_atom": 86}, {"atoms": "Si2–O11", "group": "O(Si)", "length_ang": 1.652, "bond_order": 0.7, "charge": -1.01, "hydrogen_bonds_accepted": 0, "angle_from_the_leaving_atom": 88}, {"atoms": "Si2–F12", "group": "F", "length_ang": 1.654, "bond_order": 0.56, "charge": -0.62, "hydrogen_bonds_accepted": 0, "angle_from_the_leaving_atom": 174}], "other_changing_bonds": [{"atoms": "O10–H23", "length_ang": 1.282, "bond_order": 0.35}, {"atoms": "O13–H23", "length_ang": 1.148, "bond_order": 0.48}]}, {"point": "the products' complex", "molecules": "Si₄H₅O₇F + H₃O⁺ + 3 H₂O", "free_energy_at_25_C_kJ_per_mol": {"ωB97M-V": -58.3, "PBE0-D3(BJ)": -60.8, "r²SCAN-D4": -62.1, "LC-ωPBE-D3(BJ)": -52.2, "ωB97M-V in C-PCM": -57.3}, "energy_without_thermal_terms_by_ωB97M-V_kJ_per_mol": -126.5, "centre": "Si2", "centre's_charge": 2.01, "centre's_neighbours": [{"atoms": "Si2–O10", "group": "OH(Si), which leaves", "length_ang": 4.493, "bond_order": 0, "charge": -0.89, "hydrogen_bonds_accepted": 1}, {"atoms": "Si2–O1", "group": "OH", "length_ang": 1.6, "bond_order": 0.83, "charge": -0.92, "hydrogen_bonds_accepted": 0}, {"atoms": "Si2–O3", "group": "O(Si)", "length_ang": 1.647, "bond_order": 0.69, "charge": -1.01, "hydrogen_bonds_accepted": 1}, {"atoms": "Si2–O11", "group": "O(Si)", "length_ang": 1.633, "bond_order": 0.72, "charge": -1.01, "hydrogen_bonds_accepted": 0}, {"atoms": "Si2–F12", "group": "F", "length_ang": 1.596, "bond_order": 0.65, "charge": -0.57, "hydrogen_bonds_accepted": 0}]}], "barrier": {"at_25_C_kJ_per_mol": {"ωB97M-V": 48.6, "PBE0-D3(BJ)": 50.0, "r²SCAN-D4": 44.4, "LC-ωPBE-D3(BJ)": 50.4, "ωB97M-V in C-PCM": 64.0}, "range_over_the_methods_kJ_per_mol": 19.6, "that_range_as_percent_of_ωB97M-V's_barrier": 40, "by_ωB97M-V_it_runs": "from the separate reactants to saddle 1", "its_parts_by_ωB97M-V_kJ_per_mol": {"energy_in_a_vacuum": 4.5, "the_continuum": -23.4, "zero_point_energy": 10.6, "thermal_enthalpy": -0.9, "minus_T_times_entropy": 57.7}, "the_same_rise_by_the_structures'_B3LYP-D4_kJ_per_mol": 42.2}, "rates": [{"celsius": 25, "barrier_by_ωB97M-V_kJ_per_mol": 48.6, "log10_of_the_rate_per_second_with_1_mol_per_L_of_etchant_with_its_parts_together": {"ωB97M-V": 4.3, "PBE0-D3(BJ)": 4.0, "r²SCAN-D4": 5.0, "LC-ωPBE-D3(BJ)": 4.0, "ωB97M-V in C-PCM": 1.6}}, {"celsius": 80, "barrier_by_ωB97M-V_kJ_per_mol": 59.8, "log10_of_the_rate_per_second_with_1_mol_per_L_of_etchant_with_its_parts_together": {"ωB97M-V": 4.0, "PBE0-D3(BJ)": 3.8, "r²SCAN-D4": 4.6, "LC-ωPBE-D3(BJ)": 3.7, "ωB97M-V in C-PCM": 1.7}}], "net_reaction": {"about": "That bond's reaction with the neutral reagent, between separate molecules in the continuum with no explicit water, each at 1 mol/L but for water, which is pure. Against eight measured equilibria, ωB97M-V's net reactions are 28 kJ/mol (109%) too favourable for the four in which HF replaces a borate's OH, and 6 (47%) off on average for the rest. Against the NBS tables (Wagman et al., J. Phys. Chem. Ref. Data 11, Suppl. 2, 1982), ωB97M-V in SMD hydrates a lone HF 14 kJ/mol (43%) too weakly, and a water 4 kJ/mol (16%) too strongly, which by itself makes the side with HF too high.", "smiles": "F + O[Si]12O[SiH]3O[SiH](O[SiH](O3)O1)O2 >> O[SiH]1O[SiH]2O[SiH](O1)O[Si](O)(F)O2", "free_energy_at_25_C_kJ_per_mol": {"ωB97M-V": -76.9, "PBE0-D3(BJ)": -79.7, "r²SCAN-D4": -86.2, "LC-ωPBE-D3(BJ)": -74.6, "CCSD(T)": -81.4, "ωB97M-V in C-PCM": -75.8}, "energy_without_thermal_terms_by_ωB97M-V_kJ_per_mol": -108.0}, "starts_in_the_search": 9222, "series": ["SiOH with three bridges to a siloxane cage, in which what changes is the cage", "SiR with three bridges to the cage Si₄O₆, in which what changes is the group R on the centre", "Si(OH)–O at a corner of the cage Si₄O₆, whose other corners bear H with each etchant"], "structures_ang": {"the separate cluster": ["O -0.024 -1.476 2.688", "Si -0.026 -0.721 1.277", "O 0.973 0.590 1.333", "Si 1.116 1.520 -0.035", "O 1.568 0.453 -1.224", "Si 0.613 -0.879 -1.489", "O -0.903 -0.265 -1.765", "Si -1.562 0.739 -0.619", "O -0.441 1.946 -0.420", "O -1.494 -0.132 0.792", "O 0.506 -1.619 -0.007", "H -0.549 -2.275 2.850", "H 2.018 2.651 0.117", "H 1.099 -1.751 -2.548", "H -2.894 1.219 -0.951"], "the reactants' complex": ["O 1.010 1.906 1.101", "Si -0.391 1.492 0.481", "O -1.088 0.142 1.161", "Si -2.575 -0.359 0.600", "O -2.350 -0.557 -1.030", "Si -1.771 0.722 -1.910", "O -2.793 1.978 -1.570", "Si -3.053 2.389 0.018", "O -3.542 0.978 0.742", "O -1.533 2.666 0.624", "O -0.340 1.127 -1.149", "F 3.085 0.664 0.280", "O 0.585 -1.472 2.739", "O 2.111 0.117 -1.892", "O 1.471 -2.346 -1.288", "O 2.491 -1.638 1.077", "H 1.869 1.455 0.833", "H -3.083 -1.540 1.280", "H -1.608 0.446 -3.328", "H -3.973 3.501 0.200", "H 2.788 -0.691 0.827", "H -0.072 -0.884 2.312", "H 0.836 -1.029 3.566", "H 0.508 -2.481 -1.300", "H 2.617 0.384 -1.008", "H 1.887 -0.866 -1.783", "H 1.237 0.581 -1.832", "H 1.853 -3.098 -1.771", "H 2.097 -2.023 0.240", "H 1.728 -1.564 1.781"], "saddle 1": ["O 3.204 0.497 1.115", "Si 1.862 0.843 0.274", "O 1.590 0.274 -1.271", "Si 0.471 1.002 -2.232", "O 0.947 2.578 -2.384", "Si 1.224 3.411 -0.967", "O -0.241 3.352 -0.177", "Si -0.827 1.848 0.181", "O -0.916 1.063 -1.296", "O 0.374 1.071 0.992", "O 2.232 2.463 -0.095", "F 1.459 -1.258 0.803", "O -0.274 -1.511 2.734", "O -2.001 -1.490 -0.928", "O -2.459 -1.433 1.668", "O 0.306 -2.647 -0.791", "H 3.261 -0.414 1.443", "H 0.256 0.326 -3.504", "H 1.697 4.771 -1.190", "H -2.102 1.865 0.883", "H 0.847 -2.021 -0.115", "H 0.422 -1.377 2.031", "H -0.185 -0.763 3.348", "H -2.342 -1.483 0.668", "H -1.824 -0.568 -1.217", "H -2.694 -1.843 -1.511", "H -1.445 -1.470 2.168", "H -2.981 -2.208 1.940", "H 0.759 -2.638 -1.653", "H -0.619 -2.239 -0.918"], "intermediate 1": ["O 1.102 0.384 1.650", "Si 0.001 1.139 0.618", "O 1.375 1.888 -0.215", "Si 1.303 2.854 -1.515", "O 0.478 1.976 -2.673", "Si -0.944 1.306 -2.162", "O -1.842 2.578 -1.594", "Si -1.179 3.587 -0.444", "O 0.256 4.088 -1.110", "O -0.801 2.612 0.817", "O -0.579 0.396 -0.825", "F -1.217 0.347 1.523", "O 1.655 -3.028 -0.255", "O -0.786 -2.206 -0.758", "O -1.577 -2.294 1.713", "O 1.003 -2.123 2.141", "H 2.020 0.626 1.447", "H 2.582 3.352 -2.010", "H -1.624 0.531 -3.192", "H -2.060 4.693 -0.092", "H 1.845 -3.974 -0.373", "H 0.016 -2.333 2.137", "H 2.374 -2.553 -0.705", "H -1.739 -1.331 1.813", "H 0.161 -2.552 -0.679", "H -0.723 -1.197 -0.843", "H -1.212 -2.370 0.150", "H -2.308 -2.769 2.140", "H 1.361 -2.527 1.290", "H 1.057 -1.100 2.006"], "saddle 2": ["O -1.025 1.886 -0.224", "Si -0.963 0.747 0.982", "O 0.380 -0.223 1.238", "Si 0.298 -1.799 1.731", "O -0.954 -1.843 2.821", "Si -2.469 -1.365 2.334", "O -2.787 -2.256 0.979", "Si -1.674 -2.169 -0.249", "O -0.239 -2.670 0.435", "O -1.462 -0.575 -0.563", "O -2.275 0.183 1.812", "F -0.516 1.901 2.079", "O -0.295 -0.239 -2.666", "O 1.239 3.081 -0.713", "O 2.574 1.084 0.058", "O 2.246 -0.279 -2.335", "H 0.299 2.732 -0.534", "H 1.559 -2.286 2.273", "H -3.481 -1.508 3.371", "H -2.045 -2.991 -1.397", "H 3.397 1.211 0.558", "H 0.723 -0.240 -2.525", "H -0.841 -0.361 -1.664", "H 1.960 0.581 0.639", "H 2.483 0.151 -1.482", "H 1.376 3.876 -0.165", "H -0.538 0.607 -3.080", "H 1.885 2.328 -0.382", "H 2.569 -1.192 -2.265", "H -1.423 1.627 -1.068"], "the products' complex": ["O 2.228 -1.724 0.131", "Si 2.542 -0.402 -0.714", "O 1.290 0.060 -1.678", "Si 0.644 1.570 -1.938", "O 1.812 2.611 -1.405", "Si 2.337 2.432 0.157", "O 0.977 2.492 1.075", "Si -0.596 2.178 0.696", "O -0.615 1.759 -0.906", "O -1.062 0.920 1.621", "O 2.933 0.894 0.201", "F 3.781 -0.755 -1.656", "O 0.231 -1.490 1.874", "O -0.749 -1.979 -2.013", "O -3.320 -0.409 0.908", "O -1.658 -2.362 0.332", "H -0.906 -2.128 0.976", "H 0.265 1.761 -3.330", "H 3.331 3.416 0.562", "H -1.429 3.364 0.899", "H 0.335 -1.815 2.783", "H -0.100 -0.561 1.934", "H -1.940 0.495 1.433", "H -3.992 -0.606 1.582", "H -0.391 -2.783 -2.421", "H 0.001 -1.354 -1.966", "H -3.802 -0.008 0.166", "H -2.372 -1.666 0.495", "H -1.290 -2.224 -0.627", "H 1.516 -1.683 0.830"]}, "run_times": ["search by a learned potential (OrbMol-v2) plus a model of solvation (30 atoms): 674 s on 32 vCPUs (Intel Xeon).", "convergence of saddles, with the descents to their ends, by B3LYP-D4 in C-PCM water, in PySCF, 2 runs (30 atoms): 946 to 1,254 s each on 16 vCPUs (AMD EPYC).", "relaxation of the lowest candidates by B3LYP-D4 in C-PCM water, in PySCF, 3 runs (30 atoms): 556 to 865 s each on 16 vCPUs (AMD EPYC, Intel Xeon).", "vibrations by B3LYP-D4 in C-PCM water, in PySCF, 5 runs (30 atoms): 851 to 1,250 s each on 32 vCPUs (AMD EPYC, Intel Xeon).", "search by a learned potential (OrbMol-v2) plus a model of solvation, 3 runs (15 to 17 atoms): 115 to 392 s each on 16 vCPUs (AMD EPYC).", "relaxation of the lowest candidates by B3LYP-D4 in C-PCM water, in PySCF, 2 runs (15 to 17 atoms): 135 to 243 s each on 8 vCPUs (AMD EPYC).", "vibrations by B3LYP-D4 in C-PCM water, in PySCF, 2 runs (15 to 17 atoms): 245 to 376 s each on 16 vCPUs (AMD EPYC).", "relaxation of the lowest candidates by B3LYP-D4 in C-PCM water, in PySCF, 2 runs (2 to 15 atoms): 12 to 165 s each on 4 vCPUs (AMD EPYC, Intel Xeon).", "vibrations by B3LYP-D4 in C-PCM water, in PySCF, 2 runs (2 to 15 atoms): 7 to 311 s each on 4 vCPUs (AMD EPYC).", "search by a learned potential (OrbMol-v2) plus a model of solvation (2 atoms): 11 s on 4 vCPUs (AMD EPYC).", "def2-TZVPD single points in PySCF, in four functionals in SMD water, and in ωB97M-V also in C-PCM and a vacuum, 5 runs (30 atoms): 822 to 1,132 s each on 8 vCPUs (AMD EPYC, Intel Xeon).", "def2-TZVPD single points in PySCF, in four functionals in SMD water, and in ωB97M-V also in C-PCM and a vacuum, 4 runs (2 to 17 atoms): 11 to 561 s each on 4 vCPUs (AMD EPYC)."]}